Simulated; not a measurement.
{"formula": "Ba2Mg5Ag3", "space_group": "Ibam", "property": "electric field gradients and quadrupole couplings", "method": {"name": "r²SCAN", "program": "dft", "known_error": "In our tests on 74 crystals, 83 quadrupole couplings of various elements lay typically 10% from the measured ones, and within 25% four times in five, though small ones can be far off."}, "notes": ["The gradients are for atoms at rest. Vzz is the tensor's principal value of largest size. A coupling is the size of eQVzz/h, for the isotope's tabulated quadrupole moment Q (Stone, IAEA, INDC(NDS)-0833, 2021). A site's number counts its element's sites in the structure's order."], "caution": "Some of these results are doubtful; see the notes after them.", "values": {"sites": {"Ba": {"Vzz_1e21_V_per_m2": -1.37, "asymmetry": 0.88, "isotope": "137Ba", "quadrupole_coupling_size_MHz": 7.84, "highest_NQR_line_MHz": 4.4}, "Mg1": {"Vzz_1e21_V_per_m2": -0.7, "asymmetry": 0.6, "Vzz_axis": "along b (towards a neighbouring Mg)", "isotope": "25Mg", "quadrupole_coupling_size_MHz": 3.35, "highest_NQR_line_MHz": 0.948}, "Mg2": {"Vzz_1e21_V_per_m2": 1.01, "asymmetry": 0.1, "Vzz_axis": "at 67° to its shortest bond (to Ag)", "isotope": "25Mg", "quadrupole_coupling_size_MHz": 4.86, "highest_NQR_line_MHz": 1.45}, "Mg3": {"Vzz_1e21_V_per_m2": 0.66, "asymmetry": 0.46, "Vzz_axis": "along c", "isotope": "25Mg", "quadrupole_coupling_size_MHz": 3.18, "highest_NQR_line_MHz": 0.92}, "Ag1": {"Vzz_1e21_V_per_m2": 8.22, "asymmetry": 0.14}, "Ag2": {"Vzz_1e21_V_per_m2": -3.26, "asymmetry": 0.29}}}, "structure": {"cell": {"a": 11.335, "b": 14.715, "c": 6.737}, "sites": [["Ba", "8j", 0.2273, 0.3783, 0], ["Mg", "4a", 0, 0, 0.25], ["Mg", "8g", 0, 0.2139, 0.25], ["Mg", "8j", 0.1065, 0.6285, 0], ["Ag", "4b", 0.5, 0, 0.25], ["Ag", "8j", 0.1456, 0.1122, 0]], "relaxed_in": "r²SCAN", "starting_structure": "a calculated one from the Alexandria database"}, "ground_state": {"method": "r²SCAN", "program": "dft", "energy_above_hull_meV_per_atom": 65, "magnetic_order": "none"}, "notes_on_the_results": {"notes": ["At Ba, Ag1 and Ag2, a coarser mesh of k-points may change the gradient by up to a quarter, or by 0.04 × 10²¹ V/m² where it is small.", "Where the asymmetry is near 1, Vzz's sign and axis say little."]}, "run_times": {"this_property": ["r²SCAN single point with electric field gradients, 2 runs (20 atoms): 18 s (360 k-points) and 21 s (192 k-points) on 16 vCPUs."]}}